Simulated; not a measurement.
{"formula": "HgP2", "space_group": "R3m", "property": "lattice thermal conductivity", "of": {"temperature_K": 300}, "method": {"name": "the phonons' Boltzmann equation with three-phonon, four-phonon and isotope scattering, and wave-like tunnelling between branches, on forces from r²SCAN+rVV10", "program": "The DFT code, phono3py 4.13 and FourPhonon 1.3, with our own scripts for the force constants", "known_error": "In our tests near 300 K, some in PBEsol, crystals that were too anharmonic for this method or had imaginary modes came out at 0.3 to 4 times the measured value."}, "notes": ["An element's sites are numbered in the order in which the structure lists them.", "Wavevectors q are in the reciprocal axes of the conventional cell.", "The values leave out spin–orbit coupling.", "The remaining notes are on the crystal's structure and ground state.", "Without spin–orbit coupling, a narrow gap in r²SCAN+rVV10 of a compound of Sb, Te, Hg or Tl can be too wide as well as too narrow."], "caution": "Some of these results are doubtful; see the notes after them.", "values": {"conductivity_W_per_m_K": null}, "structure": {"cell": {"a": 3.263, "c": 22.164}, "sites": [["Hg", "3a", 0, 0, 0], ["P", "3a", 0, 0, 0.1975], ["P", "3a", 0, 0, 0.4753]], "relaxed_in": "r²SCAN+rVV10", "starting_structure": "a calculated one from the Alexandria database"}, "ground_state": {"method": "r²SCAN+rVV10", "program": "dft", "energy_above_hull_meV_per_atom": 41, "magnetic_order": "none"}, "notes_on_the_results": {"notes": ["The conductivity isn't settled, since at 300 K the calculated widths of its phonons are on average 32.4% of their frequencies, counting none as over 100%, and we trust this perturbation theory only up to 8%. Without four-phonon scattering, whose calculated rates are unsure once they are so high, the mean width would be 15.1%. The fitted force constants give no imaginary phonon.", "The solution itself came to 8.48 W/(m K), as a mean over directions. That and the figures below may be far off, and count as no values. In our tests, crystals that were too anharmonic mostly came out at 0.4 to 0.9 times their measured conductivities, but CuI at 4 times. The force constants were fitted to the forces in 128 randomly displaced supercells, with Born charges found by perturbation theory with r²SCAN.", "By direction, the solution came to 12.6 W/(m K) in the plane of a and b, and 0.17 along c. Across weak bonds the value is the least sure: in three layered crystals, other random supercells moved it by 11 to 24%, and the ratio of the best direction to the worst by up to 37%.", "The heat capacity is 1.63 MJ/(m³ K). In displacements as large as classical thermal motion's, the cubic forces are 17% of the harmonic ones. The strongest bonds set that figure, which says little of a loosely held atom. Over all the modes, most of which carry little heat, the phonons' widths are on average 32.4% of their frequencies, and would be 15.1% without four-phonon scattering. Four-phonon collisions make 15% of the scattering of those that carry the heat.", "Half of the heat is carried by phonons below 150 cm⁻¹, and nine tenths below 233, in a spectrum that reaches 529 and whose widest gap runs from 250 to 388. Half is carried by free paths of over 23 nm, in modes that hold 4.5% of the heat capacity. Half is carried by phonons that are faster than 4.0 km/s, and half by those that live longer than 5.6 ps. These medians follow whichever modes still carry the heat, so more scattering can raise them. Those figures are of the mean over directions. In the worst one, half of the heat is carried by modes that hold 0.56% of the heat capacity, and the carriers' velocities have a median component that way of 0.68 km/s, and their lifetimes a median of 5.0 ps. In the best, those are 3.1%, 3.3 km/s and 5.6 ps.", "By frequency, 48% of the heat is carried below 150 cm⁻¹, and from there, in steps of 50 cm⁻¹, the shares are 34, 9, 0, 0, 0 and 6%, with 3% above 450. By branch, counted from the lowest at each wavevector, the first 6 carry 0, 0, 0, 9, 40 and 41%, and the other 3 together 9%.", "These are the 8 modes with the largest shares of the heat on this mesh of 5,625 wavevectors, each with its number of equivalent wavevectors, its frequency, speed and lifetime, and their joint share: branch 6 at q = (1/25, 3/25, 4/3), ×12, 136 cm⁻¹, 6.4 km/s, 8.0 ps, 0.6%; branch 6 at q = (3/25, 1/25, 4/3), ×12, 137 cm⁻¹, 6.4 km/s, 7.9 ps, 0.6%; branch 6 at q = (1/25, 3/25, 1), ×12, 136 cm⁻¹, 6.4 km/s, 7.8 ps, 0.6%; branch 6 at q = (2/25, 2/25, 4/3), ×12, 130 cm⁻¹, 6.1 km/s, 8.1 ps, 0.5%; branch 6 at q = (1/25, 3/25, 1/3), ×12, 137 cm⁻¹, 6.5 km/s, 7.2 ps, 0.5%; branch 6 at q = (3/25, 1/25, 1), ×12, 137 cm⁻¹, 6.4 km/s, 7.4 ps, 0.5%; branch 6 at q = (3/25, 1/25, 1/3), ×12, 137 cm⁻¹, 6.5 km/s, 7.2 ps, 0.5%; branch 6 at q = (3/25, 1/25, 0), ×12, 137 cm⁻¹, 6.5 km/s, 7.1 ps, 0.5%. The modes nearest Γ also stand for the longer waves that the mesh misses, so their shares, and those of the lowest frequencies, depend on the mesh.", "It would be 24% higher without four-phonon scattering, the same with one isotope of each element, and 6% lower by relaxation times, which treat every collision as resisting the flow. Tunnelling between modes gives 1% of it, or 0.05 W/(m K), which is left out of the shares of the heat above. In grains of 100 nm, whose walls scatter every phonon, it is 6.94 W/(m K), or 82% as much. Of the heat in those grains, tunnelling aside, half is carried below 153 cm⁻¹ and nine tenths below 401, and the lowest three branches carry 1%. With the bulk crystal's tunnelling, the conductivity within such a grain is 10.3 W/(m K) along a, 10.3 along b and 0.13 along c.", "By the fitted force constants, the lowest optical mode at Γ is 25 cm⁻¹, moving the atoms mostly perpendicular to c, with 76% of its kinetic energy on P (38% on P1 and 38% on P2) and 24% on Hg; and the lowest mode of the waves that double the cell, at q = (0, 0, 3/2), is 12 cm⁻¹, moving the atoms mostly perpendicular to c, with 93% of its kinetic energy on Hg. Under 40 cm⁻¹ the fit can be off by tens of cm⁻¹, and can hide a weak instability.", "At 300 K its phonons are strongly damped. Heat then also shifts their frequencies, which is left out, and can change the value by a third or more.", "A separate calculation of its harmonic spectrum, by frozen waves, found no imaginary mode at its own wavevectors.", "The remaining notes are on the crystal's structure and ground state.", "Another structure of this formula, one built by analogy with a form of CdP₂, in space group Pna2_1, lies 37 meV per atom below the crystal."]}, "run_times": {"this_property": ["Drawing of randomly displaced supercells: 1 s on 4 vCPUs (Intel Xeon).", "r²SCAN+rVV10 single point, 48 runs: from 6 s (21 atoms, 20 k-points) to 17 s (30 atoms, 24 k-points) on 16 vCPUs (AMD EPYC), summing to 8.3 min.", "r²SCAN+rVV10 single point, 84 runs: from 9 s (18 atoms, 12 k-points) to 21 s (21 atoms, 18 k-points) on 4 vCPUs (AMD EPYC), summing to 19 min.", "r²SCAN DFPT permittivity and Born charges with their ground state (3 atoms, 432 k-points, 4,000-point k-mesh for the density and further k-points of its own for the field's response): 1.9 min on 4 vCPUs (AMD EPYC).", "phono3py and FourPhonon, phonon Boltzmann transport with three-phonon scattering and randomly sampled four-phonon processes, after a fit of force constants to given forces (3 atoms, 5,625 three-phonon q-points): 4.7 min on 16 vCPUs (Intel Xeon).", "Together these used 4.9 vCPU-hours."]}}